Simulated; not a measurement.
{"formula": "ZnMnSe2", "space_group": "P3m1", "property": "phonon spectrum", "method": {"name": "harmonic phonons by finite displacements in r²SCAN", "program": "The DFT code for the forces and phonopy 4.13 for the dynamical matrices, with our own scripts for the force constants, their interpolation and the sums", "known_error": "In our tests of r²SCAN on magnetic insulators, mostly with a U, the highest optical frequency at Γ, without any longitudinal shift, was typically 1% from the measured one and at worst 35% (17 crystals), and the entropy, which lacks the spins' part, up to 22% too low (4). Those tests had phonopy's usual interpolation, and not this one, which hasn't been tested against measurement. It's least sure for the softest sound waves, which it can make too stiff or too soft, and so for the displacements, above all in layers, chains or molecules."}, "notes": ["The force constants are from frozen waves at 12 distinct wavevectors, on a superlattice that is at least 13 Å across.", "In its magnetic state the force constants repeat in a cell 2 times the primitive one, in which modes are counted.", "The LO–TO splitting is from Born charges and ε∞ found by perturbation theory with PBEsol+U, on the crystal as relaxed in PBEsol+U, with a U of 3.9 eV on Mn, so the longitudinal modes and the highest frequency are less sure than the rest.", "The modes are counted in a larger cell than the crystal's primitive one, and each wave holds several of the crystal's own. So Γ, the zone's boundary and a wave that doubles the cell are here the larger cell's, and no frequency counts as the crystal's value at one of those.", "The sums over the modes are given whether or not the crystal survives to each temperature, and leave out anharmonicity, thermal expansion and the spins' part.", "An instability between the calculated wavevectors could be missed, as could a weak one to a uniform strain.", "The Debye temperature is that of a Debye spectrum with the same mean frequency, and can lie far from the usual one, which rests on the sound waves.", "Wavevectors q are in the reciprocal axes of the conventional cell.", "The remaining notes are on the crystal's structure and ground state.", "r²SCAN can choose the wrong magnetic order, or give one to a crystal that really has none."], "caution": "The crystal's structure or ground state is in some doubt; see the notes after the results.", "structure": {"cell": {"a": 4.05, "c": 6.728}, "sites": [["Zn", "1a", 0, 0, 0], ["Mn", "1b", "1/3", "2/3", 0.4983], ["Se", "1a", 0, 0, 0.6341], ["Se", "1b", "1/3", "2/3", 0.1205]], "relaxed_in": "r²SCAN", "starting_structure": "a calculated one from the Alexandria database"}, "values": {"has_imaginary_modes": false, "highest_frequency_cm-1": 251, "dispersion_in_the_larger_cell_cm-1": {"(ζ, 0, 0)": {"ζ = 0": [0, 0, 0, 49, 50, 50, 69, 71, 89, 141, 167, 172, 187, 191, 193, 201, 202, 203, 218, 218, 221, 228, 229, 250], "ζ = 1/8*": [23, 24, 48, 55, 59, 67, 70, 76, 89, 136, 162, 170, 182, 192, 196, 199, 204, 206, 217, 217, 222, 229, 230, 249], "ζ = 1/4*": [40, 44, 64, 68, 69, 83, 85, 90, 94, 129, 161, 169, 179, 192, 193, 197, 206, 210, 215, 216, 222, 227, 233, 244], "ζ = 3/8*": [47, 58, 62, 68, 70, 76, 89, 91, 126, 136, 171, 172, 182, 183, 193, 195, 205, 208, 216, 217, 223, 224, 233, 237], "ζ = 1/2": [49, 49, 69, 69, 71, 71, 89, 89, 141, 141, 173, 173, 187, 187, 193, 193, 204, 204, 217, 217, 223, 223, 233, 233]}, "(ζ, ζ, 0)": {"ζ = 0": [0, 0, 0, 49, 50, 50, 69, 71, 89, 141, 167, 172, 187, 191, 193, 201, 202, 203, 218, 219, 223, 227, 230, 249], "ζ = 1/6*": [50, 50, 52, 52, 72, 72, 88, 88, 100, 100, 162, 162, 188, 188, 195, 195, 209, 209, 216, 216, 226, 226, 240, 240], "ζ = 1/4*": [40, 44, 64, 68, 69, 83, 85, 90, 94, 129, 161, 169, 179, 192, 193, 197, 206, 210, 215, 216, 222, 227, 233, 244], "ζ = 1/3*": [49, 52, 71, 76, 77, 86, 87, 91, 100, 147, 155, 162, 184, 188, 194, 195, 206, 210, 214, 216, 222, 226, 232, 243], "ζ = 1/2": [49, 49, 69, 69, 71, 71, 89, 89, 141, 141, 173, 173, 187, 187, 193, 193, 204, 204, 217, 217, 223, 223, 233, 233]}, "(0, 0, ζ)": {"ζ = 0": [0, 0, 0, 49, 50, 50, 69, 71, 89, 141, 168, 172, 187, 191, 191, 193, 203, 209, 218, 220, 224, 228, 230, 251], "ζ = 1/8*": [11, 11, 30, 50, 50, 50, 69, 69, 86, 144, 162, 171, 189, 191, 191, 193, 202, 212, 219, 220, 224, 228, 229, 250], "ζ = 1/4*": [22, 22, 48, 48, 53, 58, 64, 68, 78, 149, 151, 170, 191, 191, 193, 193, 201, 219, 219, 220, 224, 228, 228, 249], "ζ = 3/8*": [30, 31, 45, 46, 57, 60, 67, 71, 84, 131, 159, 169, 191, 191, 192, 195, 201, 219, 219, 225, 225, 227, 228, 248], "ζ = 1/2": [35, 36, 43, 43, 58, 59, 67, 67, 101, 116, 164, 166, 190, 191, 192, 195, 202, 219, 219, 225, 227, 227, 228, 247]}}, "density_of_states": {"bin_width_cm-1": 20, "percent_of_modes": [0, 2, 11, 16, 6, 2, 3, 6, 5, 17, 14, 17, 2]}, "mean_frequency_cm-1": 151, "mean_frequency_by_element_cm-1": {"Zn": 139, "Mn": 165, "Se": 150}, "debye_temperature_of_the_mean_frequency_K": 290, "widest_gap_cm-1": 0, "zero_point_energy_meV_per_atom": 28.1, "vibrational_free_energy_meV_per_atom": {"50 K": 27, "100 K": 22, "200 K": 0, "298 K": -33, "600 K": -178, "1000 K": -430}, "vibrational_entropy_J_per_K_mol_atoms": {"50 K": 5.2, "100 K": 14.0, "200 K": 27.8, "298 K": 37.0, "600 K": 53.9, "1000 K": 66.6}, "isochoric_heat_capacity_J_per_K_mol_atoms": {"50 K": 8.6, "100 K": 16.7, "200 K": 22.3, "298 K": 23.7, "600 K": 24.6, "1000 K": 24.8}, "isochoric_specific_heat_at_298_K_J_per_g_K": 0.34, "mean_on_site_force_constant_N_per_m": {"Zn": 89, "Mn": 107, "Se": 126}, "rms_displacement_along_one_axis_at_298_K_Å": {"Zn": 0.12, "Mn": 0.124, "Se": 0.109}, "rms_displacement_along_one_axis_at_0_K_Å": {"Zn": 0.05, "Mn": 0.052, "Se": 0.044}, "rms_displacement_by_axis_at_298_K_Å": {"Zn": {"c": 0.123, "perpendicular to c": 0.118}, "Mn": {"c": 0.117, "perpendicular to c": 0.128}, "Se": {"c": 0.106, "perpendicular to c": 0.11}}}, "ground_state": {"method": "r²SCAN", "program": "dft", "energy_above_hull_meV_per_atom": 15, "magnetic_order": "antiferromagnetic"}, "notes_on_the_results": {"notes": ["For the interpolation, each force constant, apart from the dipoles' part, which is summed by Ewald's method, is shared among its pair's periodic images, with weights that fall as the seventh power of their distance, and the shares are then adjusted to meet Born and Huang's conditions of rotational invariance and zero stress. That leaves the modes at the superlattice's own wavevectors as they were calculated.", "At Γ the optical modes are at 49, 50, 50, 69, 71, 89, 141, 167, 172, 187, 191, 191, 193, 201, 203, 218, 218, 220, 224, 228 and 230 cm⁻¹. That is without the field of a longitudinal wave, with which the highest is 251 cm⁻¹.", "On the zone's boundary, where a wave doubles the cell, the lowest mode at each point is 35 cm⁻¹ at q = (0, 0, 1/2), 39 cm⁻¹ at q = (1/4, 0, 0), 49 cm⁻¹ at q = (1/2, 0, 0), 51 cm⁻¹ at q = (1/4, 0, 1/2), 55 cm⁻¹ at q = (1/4, 1/4, 1/2), 57 cm⁻¹ at q = (0, 1/2, 1/2) and 67 cm⁻¹ at q = (1/4, 1/4, 0). The softest has 54% of its kinetic energy on Se, 34% on Zn and 12% on Mn, and moves the atoms mostly perpendicular to c.", "The spectrum has no gap wider than 6 cm⁻¹.", "The forces are those of its calculated antiferromagnetic order at 0 K.", "The dispersion's lines are in the reciprocal axes of the conventional cell, and run from Γ up to the wave that doubles the cell in which modes are counted, so each point also has the modes that are folded onto it. A point with * is interpolated, which is least sure for the lowest branches, and can make a real mode imaginary, or an imaginary one real. At ζ = 0 the longitudinal modes have their shift for that direction. The moments make some equivalent directions unlike. Each line is only one of those, and its indices don't say which.", "The remaining notes are on the crystal's structure and ground state.", "A non-collinear magnetic order, of which none was calculated, is likely to be lower.", "In its magnetic order, a distortion shifts atoms by up to 0.02 Å, which is averaged out in the structure that is given.", "Without a U, the gap in r²SCAN of a compound with moments on an open d shell can be several times too narrow."]}, "run_times": {"this_property": ["r²SCAN single point, 157 runs (spin-polarised): from 20 s (16 atoms, 64 k-points) to 3.4 min (32 atoms, 32 k-points) on 16 vCPUs, summing to 2.5 h.", "PBEsol+U single point (16 atoms, 36 k-points, spin-polarised): 22 s on 4 vCPUs (AMD EPYC).", "PBEsol+U single point (16 atoms, 96 k-points, spin-polarised): 16 s on 16 vCPUs (AMD EPYC).", "PBEsol+U relaxation (16 atoms, 36 k-points, spin-polarised, 4 steps): 12 s on 16 vCPUs (AMD EPYC).", "PBEsol+U single point with band energies, 3 runs (16 atoms, 96 k-points, spin-polarised): from 23 s (bands at 7 k-points) to 42 s (bands at 96 k-points) on 16 vCPUs (AMD EPYC), summing to 88 s.", "PBEsol+U DFPT permittivity and Born charges with their ground state (16 atoms, 72 k-points, further k-points of its own for the field's response, spin-polarised): 3.7 min on 16 vCPUs (AMD EPYC).", "phonopy, phonon spectrum and thermal properties from given force constants (8 atoms): 2 s on 4 vCPUs (Intel Xeon).", "phonopy, phonon spectrum and thermal properties from given force constants (8 atoms): 5 s on 1 vCPU (Intel Xeon).", "phonopy, phonon density of states from given force constants (8 atoms): 2 s on 1 vCPU (Intel Xeon).", "phonopy, phonon dispersion from given force constants (8 atoms): 1 s on 1 vCPU (Intel Xeon).", "Together these used 42 vCPU-hours."]}}